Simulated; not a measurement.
{"formula": "Ag5CuCl8", "space_group": "I-4", "property": "plasma frequency and Fermi velocity", "method": {"name": "r²SCAN+U+rVV10 (U = 3 eV on Cu)", "program": "The DFT code and BoltzTraP2 26.3.1", "known_error": "In our tests on 28 metals, its plasma frequencies missed the measured ones by 13% in the median and were mostly too high, most of all in the magnets Fe and FeSn, at 1.7 and 2.6 times the measured."}, "notes": ["BoltzTraP2 interpolated the bands from 270 irreducible k-points. The sums over the Fermi surface are at 300 K, without spin–orbit coupling. The plasma frequency is Drude's, unscreened. All electrons are taken to have one mean free path λ, which isn't calculated. Correlations that make electrons heavier are left out.", "These figures depend on the U, and this method can leave a real Mott insulator metallic.", "These are the figures of the magnetic order that is given, and can change much with that order.", "The remaining notes are on the crystal's structure and ground state.", "r²SCAN+U+rVV10 can choose the wrong magnetic order, or give one to a crystal that really has none."], "caution": "The crystal's structure or ground state is in some doubt; see the notes after the results.", "values": {"plasma_frequency_eV": 0.9, "rms_fermi_velocity_1e5_m_per_s": 1.23, "resistivity_times_mean_free_path_1e-16_ohm_m2": 82.4, "lowest_plasma_frequency_eV": 0.76, "highest_plasma_frequency_eV": 0.96, "resistivity_times_mean_free_path_along_best_axis_1e-16_ohm_m2": 74.0, "resistivity_times_mean_free_path_along_worst_axis_1e-16_ohm_m2": 107, "spin_polarisation_of_current_percent": -36}, "structure": {"cell": {"a": 8.794, "c": 8.012}, "sites": [["Ag", "2a", 0, 0, 0], ["Ag", "8g", 0.2076, 0.2615, 0.6077], ["Cu", "2c", 0, 0.5, 0.25], ["Cl", "8g", 0.0285, 0.2539, 0.3376], ["Cl", "8g", 0.054, 0.2712, 0.8859]], "relaxed_in": "r²SCAN+U+rVV10 (U = 3 eV on Cu)", "starting_structure": "a calculated one from the Alexandria database"}, "ground_state": {"method": "r²SCAN+U+rVV10", "program": "dft", "energy_above_hull_meV_per_atom": 37, "magnetic_order": "ferromagnetic"}, "notes_on_the_results": {"notes": ["The plasma frequency is 0.96 eV in the ab plane and 0.76 along c, with a root mean square of 0.90.", "The resistivity times λ is 74.0 × 10⁻¹⁶ Ω m² in the ab plane and 107 along c, with a harmonic mean of 82.4.", "The mean plasma frequency is 0.51 eV for the majority spin and 0.74 eV for the minority spin, which add in squares. In these sums the two spins have 0.20 and 0.25 states per eV and atom, with root-mean-square velocities of 1.04 and 1.37 × 10⁵ m/s. With one relaxation time, the current's spin polarisation is 36%, in favour of the minority spin.", "The remaining notes are on the crystal's structure and ground state.", "The ground state's Fermi level lies about 0.3 eV below a gap of about 2.2 eV, with 2 holes between them for every 14 atoms.", "The crystal comes out as a metal with its U, which suits insulators: a U favours moments, and an order of charges or orbitals that would open a gap can be missed."]}, "run_times": {"this_property": ["r²SCAN+U+rVV10 single point with band energies, 5 runs (14 atoms, 384 k-points, spin-polarised): from 61 s (bands at 42 k-points) to 2.3 min (bands at 320 k-points) on 16 vCPUs (Intel Xeon), summing to 8.8 min.", "BoltzTraP2, band interpolation and Boltzmann transport, 3 runs (14 atoms, 10 bands): from 4 s (42 irreducible k-points) to 4 s (270 irreducible k-points) on 4 vCPUs (Intel Xeon), summing to 12 s.", "Together these used 2.4 vCPU-hours."]}}